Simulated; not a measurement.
{"material": "amorphous SiO₂/largely crystalline HfO₂ with an oxide layer of 75% W and 25% Lu", "family": "dipole layers between amorphous silica and largely crystalline hafnia", "design": {"dopant": "Lu", "codopant": "W", "share": 75}, "added_cations_1e14_per_cm2": {"Lu": 1.81, "W": 5.44}, "method": "Learned potentials made this structure. NEP89 quenched the two films, and PET-MAD relaxed them, and then, with every mass set to 25 u, melted the middle of the stack at 5000 K, held it at 3200 K for 4.5 ps, cooled it to 1400 K in 9 ps and then to 100 K, and relaxed it. r²SCAN at 500 eV (PAW, Γ point, dipole correction) then relaxed it for up to 12 steps, towards 0.12 eV/Å. Atoms tagged 0 stayed where the potentials put them, and those tagged 2 moved as one body. The undoped stacks' and crystalline oxides' values were calculated beforehand in the DFT code, with the same PAW files. A threshold shift is the vacuum step of a blank, which is the same stack with a layer of HfO₂, less this stack's.", "check_against_measurements": "This method missed its check: for six elements, differences between mean shifts were 0.32 V off, where 0.25 was allowed and predicting no change gives 0.44. That supports a large change's direction, and not its size. The other quantities are unchecked. No measured shift was compared for Lu. No measured shift was compared for W.", "limits": "There is no silicon channel, gate metal or fixed charge, and the layer was put at the interface by hand. The potentials have no explicit long-range electrostatics. PET-MAD's energies favour large dipoles more than r²SCAN's do, so it probably exaggerates differences between layers. The slab's free faces can set its gap. The melt's height is fixed by an assumed volume for each oxide, which the added thickness mostly repeats.", "note": "This is one small glass. Its step scatters from glass to glass by 0.6 to 1.2 V, depending on the layer, so only the mean of many is a prediction. A state's shares are as the DFT code divides it among the atoms, and another division would give other shares.", "zero_of_the_shifts": "The blank only adds HfO₂ to HfO₂, which should shift nothing, yet its vacuum step lies 0.26 ± 0.05 V from that of the stack with no layer, for an unknown cause. So the zero of these shifts is unsure by about that much, and those from the blank were mostly more negative than the measured ones. This layer's mean shift is negative from the blank and positive from the stack with no layer, so the calculation doesn't show which way it moves a threshold.", "threshold_shift_of_all_cells_V": {"mean": -0.038, "standard_error": 0.074, "cells": 126, "mean_from_the_stack_with_no_layer": 0.243}, "r2SCAN": {"vacuum_step_hafnia_less_silica_eV": -1.671, "slab_gap_eV": 2.589, "highest_filled_state_shares": {"Si": 0.04, "O": 0.95, "Hf": 0.0, "Lu": 0.0, "W": 0.0}, "lowest_empty_state_shares": {"Si": 0.01, "O": 0.39, "Hf": 0.0, "Lu": 0.0, "W": 0.59}, "threshold_shift_V": -0.471, "largest_force_left_eV_per_angstrom": 0.115, "dopants": {"Lu": {"effective_coordination_number": 4.6, "oxygen_bond_angstrom": 2.174, "share_of_its_oxygens_on_Si": 0.22, "share_of_its_oxygens_on_Hf": 0.22}, "W": {"effective_coordination_number": 4.26, "oxygen_bond_angstrom": 1.819, "share_of_its_oxygens_on_Si": 0.17, "share_of_its_oxygens_on_Hf": 0.26}}, "Si_O_Si_bridges": 46, "oxygens_on_one_Si": 5, "O_O_bonds": 0}, "structure_from_the_learned_potentials": {"cell_angstrom": [10.5, 10.5, 30.0], "elements": "Si Si O O O Si O Si Si O O Si O O Si O O O O O O Si O O Si Si Si Si O O O Si O O O O Si O Si O O O O O Si O O O Si O O Si O Si O O Si O O O Si O Si O O O O O Si O Si O Hf O Hf O O O O O O O O O Hf Hf Hf Hf O O O O O O O Hf Hf Hf O O O O O Hf Hf O O O O Hf O Hf O O O Hf O Hf Hf O Hf O O Hf O O O O Hf Hf Hf O Hf O O O O O Hf O Hf O O O O O O O O O O O O O O Lu O O O O W O O O W W W W O O Lu O W", "tags": "11010011101110000100101101000010011000100000001101111100010111110011101111111111112121212122211211222122222122221212212212121221212111212111122211111111111111111111111111111", "positions_angstrom": [[7.515, 4.082, 12.516], [5.766, 7.533, 9.41], [6.332, 1.3, 5.03], [2.661, 3.266, 11.018], [5.314, 8.679, 8.237], [4.929, 1.329, 5.883], [2.453, 1.124, 12.667], [7.209, 3.559, 10.086], [10.318, 9.488, 13.46], [9.841, 3.925, 6.757], [7.423, 5.02, 10.982], [7.795, 8.373, 11.926], [0.222, 3.046, 11.208], [1.359, 10.039, 5.276], [8.41, 9.022, 7.224], [3.289, 8.158, 5.457], [5.456, 6.79, 6.253], [7.61, 2.773, 11.52], [3.045, 9.826, 7.469], [9.927, 9.384, 6.795], [4.492, 6.588, 9.835], [8.284, 3.799, 7.218], [0.989, 0.665, 10.502], [8.935, 8.638, 13.373], [10.483, 0.13, 5.922], [9.093, 5.657, 11.424], [7.74, 1.018, 5.804], [6.879, 6.454, 6.948], [4.402, 2.863, 5.964], [0.426, 1.409, 6.792], [9.165, 1.211, 9.626], [3.821, 6.833, 6.236], [3.861, 0.31, 5.193], [4.092, 6.208, 12.941], [6.365, 4.296, 13.552], [8.003, 7.577, 6.619], [0.567, 2.962, 7.183], [3.082, 6.84, 7.714], [0.09, 1.95, 10.026], [7.867, 2.301, 6.791], [8.279, 9.181, 8.816], [9.19, 0.723, 5.05], [6.716, 6.516, 8.567], [3.444, 5.372, 5.609], [4.472, 10.071, 8.243], [1.948, 3.514, 6.609], [4.073, 8.94, 11.898], [4.205, 0.401, 9.632], [2.856, 9.693, 5.839], [10.412, 5.352, 10.645], [5.807, 2.901, 9.647], [3.389, 5.778, 8.925], [6.485, 8.1, 10.731], [5.334, 1.409, 10.249], [8.104, 3.951, 8.81], [0.556, 2.949, 8.801], [3.469, 4.04, 6.559], [9.696, 3.979, 17.331], [7.447, 10.14, 6.586], [2.398, 8.409, 17.509], [3.337, 2.411, 12.198], [10.321, 0.582, 13.023], [1.328, 4.37, 10.936], [10.139, 6.459, 16.091], [3.98, 4.497, 8.064], [5.157, 0.792, 7.417], [2.148, 5.334, 9.825], [6.671, 0.547, 9.956], [1.18, 0.343, 12.081], [7.414, 4.981, 6.523], [8.158, 10.438, 9.889], [8.37, 9.781, 11.336], [7.63, 6.375, 20.806], [2.436, 7.804, 21.29], [7.616, 1.148, 20.821], [1.667, 5.061, 12.513], [9.318, 2.582, 21.277], [1.534, 5.227, 17.987], [6.816, 2.566, 15.227], [0.566, 8.159, 19.505], [9.646, 5.334, 20.548], [7.432, 10.238, 19.338], [2.369, 9.532, 24.962], [5.897, 7.779, 21.365], [2.367, 2.848, 23.436], [2.521, 3.774, 19.359], [5.866, 8.097, 23.442], [9.117, 8.982, 19.331], [4.117, 6.693, 22.956], [5.805, 0.003, 21.212], [9.368, 9.528, 24.966], [7.616, 9.215, 23.149], [2.366, 1.472, 24.909], [9.255, 7.79, 21.298], [8.391, 1.38, 17.208], [4.119, 0.182, 24.534], [2.484, 8.978, 19.345], [9.203, 3.687, 19.429], [2.367, 6.722, 24.911], [0.617, 9.215, 23.146], [0.62, 6.694, 22.955], [7.445, 7.719, 19.329], [0.617, 3.965, 23.143], [5.867, 2.848, 23.436], [7.618, 0.181, 24.535], [2.365, 4.28, 24.963], [7.616, 6.695, 22.956], [2.476, 2.646, 21.238], [4.116, 1.444, 22.952], [7.618, 5.432, 24.535], [0.62, 1.443, 22.95], [9.367, 2.848, 23.436], [1.418, 4.282, 15.204], [5.868, 4.276, 24.965], [4.246, 10.302, 19.122], [4.117, 5.432, 24.537], [7.618, 1.444, 22.952], [5.848, 9.038, 19.796], [0.618, 5.431, 24.534], [9.368, 6.718, 24.909], [0.709, 1.356, 20.83], [4.118, 3.966, 23.148], [5.866, 5.279, 21.065], [9.367, 8.098, 23.44], [2.302, 0.062, 20.942], [4.12, 9.218, 23.145], [9.367, 1.468, 24.905], [2.154, 5.344, 20.672], [2.368, 8.098, 23.439], [4.101, 1.125, 20.897], [0.618, 0.182, 24.532], [4.218, 7.773, 19.415], [4.07, 6.355, 20.814], [7.32, 10.011, 15.48], [5.867, 9.526, 24.97], [4.366, 4.961, 15.274], [9.368, 4.278, 24.963], [0.622, 2.839, 19.405], [5.895, 3.847, 19.547], [4.782, 1.8, 11.724], [0.623, 6.708, 20.89], [5.868, 1.466, 24.903], [7.618, 3.966, 23.146], [5.864, 6.717, 24.911], [3.477, 3.413, 13.478], [0.203, 9.153, 15.002], [4.166, 2.37, 19.285], [7.555, 2.493, 19.366], [5.931, 3.936, 17.301], [5.853, 2.56, 21.261], [9.25, 8.927, 17.449], [8.908, 4.858, 12.863], [4.181, 4.949, 19.261], [8.77, 7.187, 11.404], [1.154, 9.219, 12.484], [2.267, 8.781, 15.574], [9.628, 0.158, 20.483], [2.258, 6.662, 14.777], [4.238, 8.517, 14.588], [6.652, 8.05, 13.134], [0.466, 4.991, 16.59], [2.743, 2.746, 17.362], [3.128, 0.306, 16.058], [7.076, 5.842, 15.69], [3.397, 1.103, 17.606], [6.065, 4.426, 15.579], [2.772, 5.158, 13.95], [4.796, 7.913, 13.042], [5.419, 1.046, 17.207], [7.58, 4.978, 19.274], [8.759, 8.223, 15.634], [1.938, 0.45, 18.48], [6.992, 1.074, 16.282]]}, "structure_after_r2SCAN": {"cell_angstrom": [10.5, 10.5, 30.0], "elements": "Si Si O O O Si O Si Si O O Si O O Si O O O O O O Si O O Si Si Si Si O O O Si O O O O Si O Si O O O O O Si O O O Si O O Si O Si O O Si O O O Si O Si O O O O O Si O Si O Hf O Hf O O O O O O O O O Hf Hf Hf Hf O O O O O O O Hf Hf Hf O O O O O Hf Hf O O O O Hf O Hf O O O Hf O Hf Hf O Hf O O Hf O O O O Hf Hf Hf O Hf O O O O O Hf O Hf O O O O O O O O O O O O O O Lu O O O O W O O O W W W W O O Lu O W", "tags": "11010011101110000100101101000010011000100000001101111100010111110011101111111111112121212122211211222122222122221212212212121221212111212111122211111111111111111111111111111", "positions_angstrom": [[7.52, 4.098, 12.471], [5.75, 7.526, 9.392], [6.332, 1.3, 5.03], [2.638, 3.208, 10.96], [5.314, 8.679, 8.237], [4.929, 1.329, 5.883], [2.448, 1.065, 12.624], [7.188, 3.56, 10.065], [10.284, 9.444, 13.416], [9.841, 3.925, 6.757], [7.386, 5.026, 10.953], [7.775, 8.345, 11.879], [0.208, 3.011, 11.209], [1.359, 10.039, 5.276], [8.41, 9.022, 7.224], [3.289, 8.158, 5.457], [5.456, 6.79, 6.253], [7.612, 2.779, 11.49], [3.045, 9.826, 7.469], [9.927, 9.384, 6.795], [4.49, 6.574, 9.829], [8.284, 3.799, 7.218], [0.968, 0.63, 10.478], [8.916, 8.576, 13.29], [10.483, 0.13, 5.922], [9.08, 5.659, 11.345], [7.74, 1.018, 5.804], [6.879, 6.454, 6.948], [4.402, 2.863, 5.964], [0.426, 1.409, 6.792], [9.158, 1.204, 9.608], [3.821, 6.833, 6.236], [3.861, 0.31, 5.193], [4.039, 6.143, 12.865], [6.363, 4.314, 13.498], [8.003, 7.577, 6.619], [0.567, 2.962, 7.183], [3.082, 6.84, 7.714], [0.082, 1.931, 10.014], [7.867, 2.301, 6.791], [8.279, 9.181, 8.816], [9.19, 0.723, 5.05], [6.716, 6.516, 8.567], [3.444, 5.372, 5.609], [4.472, 10.071, 8.243], [1.948, 3.514, 6.609], [4.022, 8.856, 11.808], [4.194, 0.394, 9.628], [2.856, 9.693, 5.839], [10.383, 5.297, 10.565], [5.784, 2.911, 9.629], [3.381, 5.774, 8.921], [6.459, 8.096, 10.712], [5.326, 1.41, 10.223], [8.104, 3.951, 8.81], [0.556, 2.949, 8.801], [3.469, 4.04, 6.559], [9.649, 3.833, 17.19], [7.447, 10.14, 6.586], [2.347, 8.313, 17.388], [3.316, 2.357, 12.142], [10.304, 0.539, 12.995], [1.31, 4.328, 10.893], [10.084, 6.332, 15.979], [3.98, 4.497, 8.064], [5.157, 0.792, 7.417], [2.144, 5.316, 9.814], [6.663, 0.562, 9.913], [1.164, 0.294, 12.052], [7.414, 4.981, 6.523], [8.143, 10.441, 9.876], [8.312, 9.788, 11.329], [7.576, 6.208, 20.671], [2.372, 7.635, 21.16], [7.562, 0.99, 20.686], [1.635, 5.019, 12.459], [9.263, 2.414, 21.139], [1.475, 5.113, 17.873], [6.776, 2.518, 15.117], [0.509, 8.008, 19.371], [9.6, 5.176, 20.398], [7.378, 10.077, 19.229], [2.312, 9.341, 24.827], [5.839, 7.607, 21.229], [2.31, 2.657, 23.302], [2.461, 3.629, 19.235], [5.81, 7.906, 23.308], [9.057, 8.82, 19.205], [4.06, 6.503, 22.822], [5.743, -0.172, 21.089], [9.312, 9.337, 24.832], [7.56, 9.025, 23.015], [2.31, 1.281, 24.774], [9.198, 7.623, 21.163], [8.308, 1.243, 17.102], [4.062, -0.008, 24.399], [2.427, 8.832, 19.228], [9.145, 3.524, 19.289], [2.311, 6.532, 24.777], [0.561, 9.024, 23.012], [0.564, 6.504, 22.821], [7.384, 7.555, 19.204], [0.56, 3.775, 23.009], [5.811, 2.658, 23.302], [7.562, -0.01, 24.4], [2.308, 4.09, 24.828], [7.559, 6.505, 22.821], [2.421, 2.477, 21.103], [4.06, 1.254, 22.818], [7.561, 5.241, 24.401], [0.563, 1.253, 22.816], [9.311, 2.657, 23.302], [1.39, 4.16, 15.089], [5.812, 4.086, 24.831], [4.193, 10.16, 18.99], [4.06, 5.241, 24.403], [7.562, 1.253, 22.817], [5.79, 8.88, 19.668], [0.562, 5.24, 24.4], [9.311, 6.528, 24.775], [0.668, 1.193, 20.678], [4.061, 3.775, 23.014], [5.809, 5.114, 20.938], [9.311, 7.907, 23.306], [2.252, -0.11, 20.84], [4.064, 9.027, 23.01], [9.311, 1.277, 24.77], [2.092, 5.187, 20.546], [2.312, 7.908, 23.305], [4.05, 0.961, 20.765], [0.562, -0.008, 24.398], [4.153, 7.627, 19.297], [4.013, 6.196, 20.681], [7.242, 9.933, 15.336], [5.81, 9.335, 24.836], [4.341, 4.92, 15.218], [9.312, 4.088, 24.829], [0.568, 2.699, 19.275], [5.836, 3.693, 19.427], [4.784, 1.781, 11.704], [0.566, 6.548, 20.754], [5.812, 1.275, 24.769], [7.562, 3.775, 23.012], [5.808, 6.526, 24.777], [3.473, 3.354, 13.425], [0.129, 9.07, 14.952], [4.114, 2.224, 19.166], [7.496, 2.334, 19.239], [5.892, 3.831, 17.206], [5.797, 2.382, 21.135], [9.125, 8.768, 17.32], [8.908, 4.889, 12.804], [4.12, 4.796, 19.146], [8.763, 7.189, 11.292], [1.132, 9.17, 12.458], [2.204, 8.679, 15.447], [9.588, 0.002, 20.331], [2.215, 6.562, 14.744], [4.201, 8.428, 14.485], [6.636, 7.97, 13.087], [0.416, 4.863, 16.472], [2.697, 2.623, 17.24], [3.035, 0.196, 15.942], [7.051, 5.796, 15.659], [3.339, 0.978, 17.492], [6.041, 4.376, 15.507], [2.744, 5.072, 13.893], [4.772, 7.836, 12.94], [5.352, 0.935, 17.079], [7.527, 4.815, 19.155], [8.656, 8.059, 15.505], [1.881, 0.358, 18.408], [6.923, 0.991, 16.145]]}, "run_times": ["melt and quench of 2 cells with the learned potential PET-MAD, 64 runs (173 atoms): 2,756 to 6,761 s each on 4 vCPUs (AMD EPYC, Intel Xeon).", "r²SCAN relaxation, 127 runs (173 atoms): 136 to 1,190 s each on 16 vCPUs (AMD EPYC, Intel Xeon).", "HSE06 single point, 4 runs (173 atoms): 491 to 932 s each on 16 vCPUs (AMD EPYC, Intel Xeon)."]}